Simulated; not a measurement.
{"formula": "YZn3Ga2", "space_group": "Immm", "property": "relaxed structure and formation energy", "method": {"name": "r²SCAN", "program": "dft", "known_error": "On alloys and other crystals with few anions or none in our tests, it missed measured formation enthalpies by 0.05 eV per atom and volumes by 1.5% on average. Its competing phases and elements may have used any of our builds. Put on one zero, their energies agreed within 0.13 meV per atom in nine of ten, but about one magnetic run in fifty ended in another state."}, "notes": ["A learned potential took the relaxation's first steps, and DFT finished it. No distortion of lower symmetry was looked for, except any that an order of spins or orbitals brings, so the crystal may be unstable against one.", "The hull is built from a list of measured and predicted phases of these elements, in the same method. Most of those were relaxed by a learned potential and then loosely by DFT, which in a few left the potential's cell as it was.", "In our tests the cohesive energies of 22 transition metals missed by 0.4 eV per atom on average, and a compound carries its elements' errors in proportion.", "The states at the Fermi level are averaged over about 0.1 eV.", "A label such as Zn1 counts that element's sites, in the structure's order.", "The formation energy is relative to hcp Y (ferromagnetic in r²SCAN, unlike the real metal; the moments lower that metal by about 40 meV per Y atom), hcp Zn and α-Ga.", "Our list of phases has no other structure of this formula, so none was compared."], "values": {"formation_energy_eV_per_atom": -0.347, "energy_above_hull_meV_per_atom": 92, "cohesive_energy_eV_per_atom": 2.72, "band_gap_eV": 0.0, "states_at_fermi_level_per_eV_per_atom": 0.22, "unenhanced_sommerfeld_coefficient_mJ_per_K2_per_mol_of_atoms": 0.53, "density_g_per_cm3": 6.61, "volume_Å3_per_atom": 17.79, "magnetic_order": "none", "dimensions_of_bonding": 3, "is_polar": false, "nearest_neighbours_Å": {"Zn–Zn": 2.41, "Ga–Ga": 2.45, "Zn–Ga": 2.5, "Y–Zn": 2.99}, "neighbours": {"Y": "8 Zn (2 at 2.99, 2 at 3.10 and 4 at 3.13 Å), 6 Ga (4 at 3.05 and 2 at 3.22 Å) and 1 Y at 3.59 Å", "Zn1": "5 Zn (1 at 2.41 and 4 at 3.16 Å), 4 Ga (2 at 2.51 and 2 at 2.75 Å) and 2 Y at 3.10 Å", "Zn2": "4 Ga (1 at 2.50, 2 at 2.63 and 1 at 2.92 Å), 3 Y (1 at 2.99 and 2 at 3.13 Å) and 5 Zn (1 at 3.02, 2 at 3.06 and 2 at 3.16 Å)", "Ga1": "1 Ga at 2.45 Å, 4 Zn (2 at 2.50 and 2 at 2.51 Å) and 4 Y at 3.05 Å", "Ga2": "8 Zn (4 at 2.63, 2 at 2.75 and 2 at 2.92 Å) and 2 Y at 3.22 Å"}, "lowest_mixture_of_other_formulas": [{"formula": "YZn2Ga2", "space_group": "I4/mmm", "share_of_atoms": 0.741, "formation_energy_eV_per_atom": -0.524, "structure_is_by_analogy": true}, {"formula": "YZn11", "space_group": "I4_1/amd", "share_of_atoms": 0.222, "formation_energy_eV_per_atom": -0.232, "structure_is_by_analogy": true}, {"formula": "Ga", "share_of_atoms": 0.037}], "energy_above_that_mixture_meV_per_atom": 92}, "structure": {"cell": {"a": 4.293, "b": 7.457, "c": 13.334}, "sites": [["Y", "4i", 0, 0, 0.1345], ["Zn", "4g", 0, 0.3387, 0], ["Zn", "8l", 0, 0.2026, 0.3276], ["Ga", "4h", 0, 0.336, 0.5], ["Ga", "4j", 0.5, 0, 0.3146]], "relaxed_in": "r²SCAN", "before_relaxation": {"source": "a calculated one from the Alexandria database", "space_group": "Immm", "cell": {"a": 4.35, "b": 7.562, "c": 13.426}, "sites": [["Y", "4i", 0, 0, 0.1338], ["Zn", "4g", 0, 0.3382, 0], ["Zn", "8l", 0, 0.2055, 0.3256], ["Ga", "4h", 0, 0.3357, 0.5], ["Ga", "4j", 0.5, 0, 0.3142]]}}, "notes_on_the_results": {"notes": ["No lower state came from starting with parallel or opposed spins.", "Its electrons could fill whole bands, but these overlap the next by at least 1.14 eV."]}, "run_times": {"relaxation_and_ground_state": ["The learned potential PET-MAD, first guess at the structure, which DFT may not use (12 atoms): 12 s on 4 vCPUs (Intel Xeon).", "r²SCAN single point, 7 runs (12 atoms): from 15 s (144 k-points, light settings) to 32 s (144 k-points, spin-polarised, light settings) on 4 vCPUs (Intel Xeon), summing to 2.8 min.", "r²SCAN single point, 5 runs: from 10 s (12 atoms, 480 k-points) to 21 s (24 atoms, 96 k-points, spin-polarised, light settings) on 16 vCPUs (Intel Xeon), summing to 76 s.", "r²SCAN relaxation (12 atoms, 192 k-points, 8 steps): 10 s on 16 vCPUs (AMD EPYC).", "r²SCAN single point with band energies (12 atoms, 243 k-points, bands at 193 k-points): 14 s on 16 vCPUs (Intel Xeon).", "Together these used 39 vCPU-minutes."]}}